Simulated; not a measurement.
{"formula": "CsSrVO4", "space_group": "P2_1/m", "property": "spin–orbit splittings at the band edges", "method": {"name": "r²SCAN with spin–orbit coupling", "program": "dft", "known_error": "In our tests on 11 semiconductors with no atom heavier than tellurium, r²SCAN's split-off energies were typically 5% under the measured ones (in Carrier and Wei, arXiv:cond-mat/0403409), while its gaps are usually too narrow, and its spin splittings have had only one test against measurement (Sakano et al., arXiv:1205.3005)."}, "notes": ["The bands, and so the gap, were made self-consistent with spin–orbit coupling, with no atom moved.", "The crystal has an inversion, which with time reversal keeps every level twofold, so no band's spins are split.", "Coordinates of k are in the reciprocal axes of the conventional cell.", "The remaining notes are on the crystal's structure and ground state.", "In a chromate or an alkali metal's vanadate, the gap in r²SCAN can be too wide, as four were by 15 to 23% in our tests."], "structure": {"cell": {"a": 6.13, "b": 5.992, "c": 7.959, "beta": 106.5}, "sites": [["Cs", "2e", 0.2117, 0.25, 0.4321], ["Sr", "2e", 0.2768, 0.25, 0.948], ["V", "2e", 0.7374, 0.25, 0.8391], ["O", "2e", 0.9061, 0.25, 0.7006], ["O", "2e", 0.9155, 0.25, 0.0461], ["O", "4f", 0.4405, 0.5231, 0.1859]], "relaxed_in": "r²SCAN", "starting_structure": "a calculated one from the Alexandria database"}, "values": {"r²SCAN_gap_without_the_coupling_eV": 4.45, "r²SCAN_gap_with_the_coupling_eV": 4.45, "valence_top_at": "zone-boundary point k = (0, 0, 0.5)", "conduction_bottom_at": "Γ", "valence_spin_splitting_meV": 0, "valence_spin_splitting_coefficient_α_eV_Å": 0, "conduction_spin_splitting_meV": 0, "conduction_spin_splitting_coefficient_α_eV_Å": 0}, "ground_state": {"method": "r²SCAN", "program": "dft", "energy_above_hull_meV_per_atom": 22, "magnetic_order": "none"}, "notes_on_the_results": {"notes": ["Without the coupling, neither edge is a threefold level that lies clear of the other bands, so no split-off energy is given."]}, "run_times": {"this_property": ["r²SCAN+SOC single point with band energies (14 atoms, 36 k-points, with a search for the band edges over many further k-points): 10 s on 16 vCPUs (AMD EPYC)."]}}